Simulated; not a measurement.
{"formula": "Cu2HfTe3", "space_group": "C2/m", "property": "point defect", "of": {"defect": "interstitial Hf"}, "method": {"name": "r²SCAN supercell at one k-point, searched from several starting structures in PBEsol, corrected for its size, and set against HSE06's band edges", "program": "VASP 6.6.1, with our DFT code for the band edges and the permittivity, and pydefect 0.10.1 for the correction", "known_error": "This sort of defect wasn't checked systematically, but donors' levels deeper than 0.1 eV were 0.4 eV from measured ones on average, and anion vacancies' 0.6 eV; formation energies were 0.5 eV off for Schottky and Frenkel pairs, nearly all in halides, and a like calculation of neutral oxygen vacancies was 0.8 eV off."}, "notes": ["Charges from +4 to +2 were calculated, in a supercell of 48 atoms whose images lie 11.0 Å apart. There, at one mean-value k-point, away from Γ, VASP relaxed eight defect structures with PBEsol, and then, with r²SCAN, the best at each charge that the defect held. A relaxation stops, often at its first step in the second functional, once it is predicted to gain under 4 meV more in the first or 8 meV in the second, and that gain is counted. One that runs out of steps may have up to 50 meV left. The size correction (after Kumagai and Oba) uses a static permittivity of 11 to 22 by axis, from our DFT code's perturbation theory with r²SCAN. That functional gives this crystal a direct gap of only 0.42 eV, so the permittivity is a rough one, from a coarse k-mesh that avoids the points of high symmetry.", "The remaining notes are on the crystal's structure and ground state.", "The ground state's two gaps alone don't show whether spin–orbit coupling has inverted the bands.", "r²SCAN puts Cu's and Ag's filled d levels too high, so such a compound's gap is typically 0.6 to 1.1 eV too narrow, and can close."], "caution": "Some of these results are doubtful; see the notes after them.", "structure": {"cell": {"a": 20.421, "b": 4.079, "c": 7.314, "beta": 98.89}, "sites": [["Cu", "4i", 0.0487, 0, 0.1492], ["Cu", "4i", 0.2859, 0, 0.5752], ["Hf", "4i", 0.3535, 0, 0.9469], ["Te", "4i", 0.0807, 0, 0.8226], ["Te", "4i", 0.2496, 0, 0.2176], ["Te", "4i", 0.4152, 0, 0.6389]], "relaxed_in": "r²SCAN", "starting_structure": "a measured one from the Crystallography Open Database"}, "values": {"host_band_gap_eV": 0.55, "stable_charges": [3, 1], "further_charges_may_be_stable": true, "transition_levels": [{"charges": "+3/+1", "above_valence_band_eV": 0.39, "below_conduction_band_eV": 0.16}], "formation_energy_with_fermi_level_at_valence_band_top_eV": {"+4": 2.47, "+3": 2.39, "+2": 2.86, "+1": 3.18}, "formation_energy_with_fermi_level_in_mid_gap_eV": 3.21, "growth_for_these_energies": {"favours_the_defect": "most", "chemical_potentials_from_elements_at_0_K_eV": {"Hf": -2.25}, "in_equilibrium_with": ["elemental Cu", "solid HfTe₂ from the Materials Project"]}, "opposite_growth": {"chemical_potentials_from_elements_at_0_K_eV": {"Hf": -2.95}, "in_equilibrium_with": ["solid CuTe from our own calculations", "solid HfTe₅ from the Materials Project"], "adds_to_formation_energy_eV": 0.7}, "unpaired_electrons": {"+3": 1}}, "ground_state": {"method": "r²SCAN", "program": "our DFT code", "energy_above_hull_meV_per_atom": 0, "magnetic_order": "none"}, "notes_on_the_results": {"notes": ["Aligned by the mean electrostatic potential, HSE06's valence-band top lies 0.30 eV below r²SCAN's, and its conduction-band bottom 0.03 eV above r²SCAN's, whose gap is 0.21 eV with the supercell's settings. These values leave out spin–orbit coupling, which narrows the ground state's gap by 0.10 eV. Unless it is said below, a deep level stays put while those edges move, so its depth changes by that edge's shift.", "The level (+3/+1) takes more than one electron at once, but there the charge +2 lies 0.08 eV higher, so near that a negative U isn't shown.", "At a charge of +3, with one unpaired electron and 54% of the atoms' spin on one Hf, it has 6 Te at 2.81 to 2.95 Å and 2 Cu at 2.90 Å. At a charge of +2, it has 6 Te at 2.81 to 2.94 Å and 2 Cu at 2.88 Å.", "From its element at 0 K, whatever else that would form, it costs 2.25 eV less.", "Where Hf has a partly filled d or f shell, its levels are less sure, since r²SCAN misplaces such a shell. No run was made at a charge of +1 and 0, so a deeper state there isn't ruled out. No run was made at a negative charge, since the search stops where PBEsol shows no level of the defect's own for more electrons, so such a state isn't ruled out.", "No charge more negative than +1 was calculated. The defect may rearrange again to take more carriers, so which of those are stable isn't known.", "These numbers aren't settled, and are only for information. With the Fermi level at the valence-band top, the formation energy came out at 3.67 eV at a charge of 0. Counted from the valence-band top, the runs put the level (+1/0) at 0.49 eV.", "The size correction reaches 2.4 eV, so the energy at a charge of +4 and +3 is less sure. Each charge's spin was chosen at a k-point that splits degenerate levels, and in PBEsol unless another came close there, so a higher one may be the true one. Only its likeliest places were calculated, so a lower one may have been missed. Only the nearest neighbours are listed, so longer bonds may be left out."]}, "run_times": {"this_property": ["Our DFT code, r²SCAN single point (12 atoms, 36 k-points): 8 s on 4 vCPUs (AMD EPYC 9R45).", "Our DFT code, HSE06 single point with band energies, 3 runs (12 atoms, 64 k-points): from 3.5 min (bands at 3 k-points) to 6.2 min (bands at 10 k-points) on 16 vCPUs (AMD EPYC), summing to 15 min.", "Our DFT code, HSE06 single point (12 atoms, 64 k-points): 3.0 min on 16 vCPUs (AMD EPYC).", "Our DFT code, r²SCAN single point with band energies (12 atoms, 80 k-points, bands at 4 k-points): 13 s on 4 vCPUs (Intel Xeon 6975P-C).", "Our DFT code, r²SCAN DFPT permittivity and Born charges with their ground state (12 atoms, 36 k-points): 3.2 min on 16 vCPUs (AMD EPYC).", "Our DFT code, r²SCAN DFPT Γ-point phonons with their ground state (12 atoms, 36 k-points): 29 min on 16 vCPUs (Intel Xeon).", "pydefect, finite-size charge corrections, 12 runs: 2 to 3 s each on 4 vCPUs (AMD EPYC), summing to 31 s.", "Its runs, timed or not, include those on the perfect crystal, and any on an element, but not those behind its hull of competing phases."]}}